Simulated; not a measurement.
{"material": "amorphous Al₁O₁.₀₉N₀.₂₇ on Ge", "family": "amorphous insulators on silicon, germanium and other cubic channels", "design": {"channel": "Ge", "host": "Al", "guest": null, "share": 0.3, "nitrogen": 0.2}, "what": "one periodic stack of amorphous Al₁O₁.₀₉N₀.₂₇ and Ge(001), with two interfaces", "formula": "Al67Ge88N21O85", "method": "A stack is periodic, with two abrupt interfaces on Ge(001), and has no native oxide, interlayer, hydrogen or fixed charge. The insulator has just enough extra anions to take the electrons of the faces' cut bonds. The insulator was melted and quenched between the faces by the learned potential PET-MAD, with every mass set to 25 u, under restraints that keep the channel whole, its back bonds free of anions, the anions apart and the film unpolarised. Then r²SCAN relaxed it for up to about eight steps at one k-point, with the channel's inner planes held, and lined up the two sides by the potentials at their atoms. The insulator's edges are medians over 6 cells of the glass alone, which PET-MAD quenched and r²SCAN relaxed. They are from PBE0 with 1/ε∞ of exact exchange, in one snapshot of PET-MAD's zero-point and 300 K vibrations. The channel's edges are HSE06's at r²SCAN's lattice, with the valence edge raised as spin–orbit coupling raises r²SCAN's. The code is our DFT code, but for the channel's lattice and spin–orbit shift and the glass's ε∞, which are VASP's.", "check_against_measurements": {"summary": "This method failed its check, against internal photoemission from one group on 12 channels and photoemission from seven groups on silicon. Between channels, a change in the insulator's conduction edge over the channel's valence edge was 0.68 eV off (root mean square), where 0.5 was allowed and predicting no change gives 0.70. A change of insulator was 0.69 eV off for electrons, against 0.64, and 0.87 for holes, against 0.92. Without silica, both were about twice as far off as predicting no change. Against internal photoemission, the conduction edges of insulators other than silica lay 0.5 eV too low on silicon, on average, and 0.5 eV too high on germanium. Barriers for holes were 0.7 eV too high on average, and Al₂O₃'s and HfO₂'s on silicon 0.9 to 2.3 eV too high. Nine of the alloy channels weren't compared, SiGe among them. The channel's gap, which the barrier for electrons subtracts, is unchecked, as are the density, the permittivity and the bonds.", "properties": {}}, "caveats": ["The potential feels no long-range field, and it sets where the ions near the interface end up, and so the interface's dipole. Melting eight pairs again in r²SCAN moved their mean barriers by up to 0.7 eV, and the standard errors leave that out.", "A stack has a gap if r²SCAN gives it over 0.3 eV at its one k-point. The others are averaged in, and the mean is unsound if they are the majority.", "By our own rule, a cell is partly crystallised if its cations' strongest Bragg peak is over half a perfect crystal's. Glassy ones have 0.15 to 0.4 of it, and some lie between.", "The hybrid's gaps of these glasses can miss those of real films by about 2 eV either way. Silica's is 9.9 eV against a measured 8.9 (Afanas'ev and Stesmans, 2000)."], "against_photoemission": "This very pair wasn't compared. In the check's Al₂O₃ on Ge, the insulator's conduction edge over the channel's valence edge is 0.58 eV above one group's measured value, and the barrier for holes is 0.48 eV above what follows from that group's gap of the insulator. Nitrogen moves the valence edge, and this design may miss by another amount.", "this_stack": {"electron_barrier_ev": null, "hole_barrier_ev": null, "r2scan_gap_at_one_k_point_ev": 0.124}, "mean_of_all_stacks": {"electron_barrier_ev": null, "hole_barrier_ev": null, "percent_with_a_gap": 40.0}, "partly_crystallised": false, "strongest_bragg_peak_of_the_cations": 0.169, "mean_atom_of_the_channel_faces": {"bonds_to_insulator_anions": 1.875, "bonds_to_insulator_cations": 0.125, "bonds_along_the_face": 0.0, "share_with_under_four_bonds": 0.125}, "largest_force_left_ev_angstrom": 0.096, "quench_ps": 14.1, "structure_from_learned_potential": {"lattice_angstrom": [[11.361, 0.0, 0.0], [0.0, 11.361, 0.0], [0.0, 0.0, 33.138]], "sites_fractional": [["Ge", 0.9747, 0.9992, 0.4387], ["Ge", 0.28, 0.2709, 0.4328], ["Ge", 0.038, 0.5285, 0.4358], ["Ge", 0.2458, 0.7518, 0.4299], ["Ge", 0.5407, 0.0422, 0.4243], ["Ge", 0.7523, 0.2533, 0.4279], ["Ge", 0.49, 0.4806, 0.4371], ["Ge", 0.7879, 0.7811, 0.4225], ["Ge", 0.1392, 0.3844, 0.3899], ["Ge", 0.3842, 0.1381, 0.3855], ["Ge", 0.1222, 0.8902, 0.3903], ["Ge", 0.3842, 0.626, 0.3903], ["Ge", 0.6279, 0.3861, 0.3876], ["Ge", 0.8836, 0.1303, 0.3867], ["Ge", 0.6375, 0.8869, 0.384], ["Ge", 0.898, 0.6311, 0.3864], ["Ge", 0.0097, 0.2585, 0.3457], ["Ge", 0.2538, 0.0058, 0.3457], ["Ge", 0.0119, 0.7598, 0.343], ["Ge", 0.2579, 0.5062, 0.3444], ["Ge", 0.5067, 0.2591, 0.3425], ["Ge", 0.7589, 0.0087, 0.3416], ["Ge", 0.5049, 0.7536, 0.3454], ["Ge", 0.7584, 0.5082, 0.3454], ["Ge", 0.125, 0.125, 0.3], ["Ge", 0.375, 0.375, 0.3], ["Ge", 0.125, 0.625, 0.3], ["Ge", 0.375, 0.875, 0.3], ["Ge", 0.625, 0.125, 0.3], ["Ge", 0.875, 0.375, 0.3], ["Ge", 0.625, 0.625, 0.3], ["Ge", 0.875, 0.875, 0.3], ["Ge", 0.0, 0.0, 0.2571], ["Ge", 0.25, 0.25, 0.2571], ["Ge", 0.0, 0.5, 0.2571], ["Ge", 0.25, 0.75, 0.2571], ["Ge", 0.5, 0.0, 0.2571], ["Ge", 0.75, 0.25, 0.2571], ["Ge", 0.5, 0.5, 0.2571], ["Ge", 0.75, 0.75, 0.2571], ["Ge", 0.125, 0.375, 0.2143], ["Ge", 0.375, 0.125, 0.2143], ["Ge", 0.125, 0.875, 0.2143], ["Ge", 0.375, 0.625, 0.2143], ["Ge", 0.625, 0.375, 0.2143], ["Ge", 0.875, 0.125, 0.2143], ["Ge", 0.625, 0.875, 0.2143], ["Ge", 0.875, 0.625, 0.2143], ["Ge", 0.0, 0.25, 0.1714], ["Ge", 0.25, 0.0, 0.1714], ["Ge", 0.0, 0.75, 0.1714], ["Ge", 0.25, 0.5, 0.1714], ["Ge", 0.5, 0.25, 0.1714], ["Ge", 0.75, 0.0, 0.1714], ["Ge", 0.5, 0.75, 0.1714], ["Ge", 0.75, 0.5, 0.1714], ["Ge", 0.125, 0.125, 0.1286], ["Ge", 0.375, 0.375, 0.1286], ["Ge", 0.125, 0.625, 0.1286], ["Ge", 0.375, 0.875, 0.1286], ["Ge", 0.625, 0.125, 0.1286], ["Ge", 0.875, 0.375, 0.1286], ["Ge", 0.625, 0.625, 0.1286], ["Ge", 0.875, 0.875, 0.1286], ["Ge", 0.0014, 0.0003, 0.0847], ["Ge", 0.2471, 0.2495, 0.0845], ["Ge", 0.993, 0.5025, 0.0852], ["Ge", 0.2522, 0.7516, 0.0868], ["Ge", 0.4886, 0.0067, 0.0874], ["Ge", 0.7524, 0.2551, 0.0842], ["Ge", 0.5021, 0.4994, 0.0868], ["Ge", 0.7479, 0.7535, 0.0859], ["Ge", 0.112, 0.3691, 0.0436], ["Ge", 0.3644, 0.1173, 0.0394], ["Ge", 0.1368, 0.8786, 0.043], ["Ge", 0.387, 0.6334, 0.0469], ["Ge", 0.6291, 0.3893, 0.0411], ["Ge", 0.8851, 0.134, 0.042], ["Ge", 0.6133, 0.8801, 0.049], ["Ge", 0.8701, 0.6317, 0.0414], ["Ge", 0.0512, 0.2035, 0.9979], ["Ge", 0.2835, 0.9563, 0.991], ["Ge", 0.0197, 0.7416, 0.0024], ["Ge", 0.2475, 0.5089, 0.0122], ["Ge", 0.522, 0.2305, 0.0058], ["Ge", 0.7238, 0.023, 0.0107], ["Ge", 0.5069, 0.7557, 0.9999], ["Ge", 0.7178, 0.547, 0.9945], ["N", 0.3924, 0.8461, 0.9732], ["O", 0.4837, 0.6334, 0.6774], ["Al", 0.4178, 0.8862, 0.4932], ["Al", 0.4419, 0.7698, 0.8469], ["O", 0.1062, 0.644, 0.8493], ["O", 0.8559, 0.1119, 0.7411], ["Al", 0.629, 0.1749, 0.6299], ["O", 0.649, 0.5943, 0.6181], ["Al", 0.1139, 0.169, 0.5089], ["O", 0.5752, 0.8798, 0.6926], ["O", 0.186, 0.9112, 0.6107], ["Al", 0.0695, 0.0185, 0.6039], ["Al", 0.4173, 0.7382, 0.5446], ["O", 0.2015, 0.8706, 0.7755], ["O", 0.9682, 0.2681, 0.9515], ["Al", 0.2653, 0.8266, 0.7296], ["Al", 0.0166, 0.9718, 0.5318], ["O", 0.9744, 0.2261, 0.803], ["O", 0.9031, 0.6234, 0.7491], ["N", 0.2926, 0.4787, 0.9612], ["O", 0.088, 0.3041, 0.5347], ["O", 0.0432, 0.3831, 0.7465], ["Al", 0.6184, 0.8978, 0.8822], ["N", 0.9826, 0.8008, 0.955], ["Al", 0.942, 0.4177, 0.9351], ["Al", 0.7697, 0.3549, 0.6939], ["Al", 0.6926, 0.7196, 0.5852], ["Al", 0.4899, 0.4818, 0.6952], ["Al", 0.5109, 0.5091, 0.8536], ["Al", 0.9492, 0.1548, 0.9123], ["O", 0.4861, 0.998, 0.4702], ["Al", 0.6091, 0.1694, 0.9314], ["Al", 0.4085, 0.1503, 0.8281], ["O", 0.0292, 0.6361, 0.5285], ["O", 0.819, 0.9793, 0.6637], ["O", 0.5256, 0.7337, 0.583], ["Al", 0.1821, 0.5865, 0.9411], ["Al", 0.2289, 0.5696, 0.8257], ["Al", 0.8538, 0.624, 0.6492], ["O", 0.1624, 0.4751, 0.5699], ["Al", 0.7337, 0.4234, 0.8989], ["Al", 0.064, 0.9241, 0.9294], ["Al", 0.6708, 0.4455, 0.6315], ["O", 0.4089, 0.4237, 0.8851], ["O", 0.5582, 0.2799, 0.7551], ["O", 0.7895, 0.7292, 0.6821], ["Al", 0.9248, 0.0736, 0.6928], ["O", 0.0582, 0.0146, 0.7246], ["O", 0.0603, 0.8843, 0.8793], ["O", 0.3559, 0.2922, 0.8191], ["N", 0.1379, 0.0733, 0.5559], ["O", 0.9451, 0.9789, 0.8009], ["O", 0.2081, 0.1982, 0.6861], ["O", 0.5573, 0.1481, 0.8338], ["Al", 0.592, 0.1597, 0.7231], ["Al", 0.1595, 0.7746, 0.8707], ["O", 0.7181, 0.6868, 0.4549], ["Al", 0.0453, 0.4631, 0.5305], ["O", 0.2328, 0.6732, 0.6256], ["Al", 0.7877, 0.7107, 0.7382], ["O", 0.5245, 0.0476, 0.6283], ["Al", 0.0781, 0.9659, 0.7742], ["O", 0.9488, 0.4663, 0.8162], ["O", 0.4175, 0.8497, 0.6359], ["O", 0.3127, 0.3235, 0.7437], ["O", 0.3981, 0.7501, 0.7442], ["N", 0.6156, 0.6559, 0.9723], ["O", 0.6373, 0.0474, 0.8991], ["N", 0.4098, 0.5183, 0.6016], ["O", 0.1171, 0.8528, 0.5337], ["O", 0.0015, 0.4519, 0.4791], ["Al", 0.6731, 0.3529, 0.7839], ["O", 0.5534, 0.4238, 0.8109], ["N", 0.3934, 0.9034, 0.5509], ["Al", 0.1503, 0.6119, 0.6675], ["Al", 0.6308, 0.6533, 0.4944], ["Al", 0.2883, 0.3454, 0.8628], ["Al", 0.1606, 0.7198, 0.5093], ["Al", 0.3727, 0.3671, 0.9337], ["O", 0.1745, 0.4407, 0.8533], ["N", 0.2153, 0.989, 0.9414], ["O", 0.065, 0.3293, 0.6209], ["O", 0.4591, 0.5012, 0.7459], ["Al", 0.3801, 0.6132, 0.7713], ["O", 0.88, 0.8764, 0.4522], ["N", 0.4028, 0.619, 0.8286], ["O", 0.2297, 0.7154, 0.9174], ["O", 0.6824, 0.2127, 0.6821], ["N", 0.2937, 0.9435, 0.6908], ["Al", 0.1736, 0.3187, 0.5798], ["O", 0.8709, 0.1529, 0.8669], ["O", 0.6344, 0.4426, 0.6847], ["Al", 0.7352, 0.8787, 0.6918], ["O", 0.1384, 0.6459, 0.4564], ["Al", 0.2692, 0.5744, 0.5859], ["O", 0.9334, 0.9643, 0.5796], ["Al", 0.6265, 0.6824, 0.9153], ["N", 0.6318, 0.1307, 0.9847], ["O", 0.5806, 0.3223, 0.6136], ["O", 0.7363, 0.81, 0.9047], ["O", 0.008, 0.5834, 0.646], ["O", 0.1355, 0.6239, 0.9923], ["O", 0.5547, 0.524, 0.4824], ["N", 0.6348, 0.5441, 0.8873], ["Al", 0.4489, 0.9794, 0.6726], ["Al", 0.1691, 0.043, 0.6877], ["O", 0.6834, 0.2719, 0.902], ["O", 0.6476, 0.1443, 0.4423], ["O", 0.4827, 0.2686, 0.9527], ["O", 0.0547, 0.5191, 0.9214], ["O", 0.2243, 0.1957, 0.4739], ["O", 0.7355, 0.6587, 0.5366], ["N", 0.8937, 0.4025, 0.8841], ["Al", 0.9297, 0.4829, 0.7638], ["Al", 0.7968, 0.9867, 0.6071], ["Al", 0.8025, 0.0004, 0.775], ["Al", 0.8923, 0.3222, 0.8355], ["Al", 0.3492, 0.2488, 0.6989], ["O", 0.7259, 0.0198, 0.8218], ["O", 0.9236, 0.4779, 0.567], ["Al", 0.2359, 0.9392, 0.5592], ["O", 0.3801, 0.3779, 0.4533], ["O", 0.2713, 0.265, 0.9096], ["N", 0.3005, 0.8444, 0.8575], ["Al", 0.2762, 0.9657, 0.821], ["Al", 0.8425, 0.8746, 0.9388], ["O", 0.5141, 0.7553, 0.5032], ["O", 0.745, 0.1265, 0.6019], ["Al", 0.226, 0.1139, 0.9033], ["O", 0.7976, 0.8712, 0.7419], ["O", 0.309, 0.2782, 0.5975], ["N", 0.5042, 0.7821, 0.9], ["N", 0.8054, 0.3725, 0.7492], ["Al", 0.9321, 0.2561, 0.7501], ["O", 0.9429, 0.2435, 0.6934], ["O", 0.9295, 0.0142, 0.9339], ["Al", 0.4944, 0.6325, 0.6238], ["O", 0.2817, 0.6649, 0.5425], ["O", 0.4047, 0.0274, 0.795], ["O", 0.6394, 0.6884, 0.7458], ["O", 0.3209, 0.0823, 0.8639], ["Al", 0.0707, 0.2373, 0.6624], ["O", 0.7534, 0.9054, 0.9791], ["Al", 0.4219, 0.366, 0.6152], ["O", 0.5544, 0.8761, 0.8316], ["Al", 0.7079, 0.1524, 0.8542], ["Al", 0.5306, 0.7402, 0.7148], ["O", 0.4541, 0.1283, 0.6994], ["O", 0.8465, 0.6945, 0.6003], ["O", 0.415, 0.3628, 0.6706], ["O", 0.195, 0.4829, 0.6889], ["O", 0.184, 0.7467, 0.6927], ["Al", 0.0248, 0.5053, 0.8631], ["N", 0.0451, 0.0795, 0.6519], ["N", 0.2829, 0.8104, 0.4777], ["N", 0.2335, 0.5515, 0.7731], ["Al", 0.4357, 0.3662, 0.776], ["Al", 0.5711, 0.0112, 0.8025], ["Al", 0.2616, 0.8224, 0.647], ["O", 0.7447, 0.2863, 0.8243], ["O", 0.0813, 0.137, 0.8844], ["Al", 0.1916, 0.435, 0.7387], ["Al", 0.9642, 0.4482, 0.6184], ["N", 0.0017, 0.063, 0.4872], ["N", 0.8264, 0.4461, 0.6477], ["O", 0.6799, 0.8785, 0.5966], ["Al", 0.0072, 0.0968, 0.8338], ["O", 0.6334, 0.042, 0.754], ["Al", 0.5098, 0.9093, 0.596], ["Al", 0.8898, 0.6276, 0.5533], ["O", 0.7978, 0.4688, 0.9537], ["O", 0.1482, 0.0552, 0.8114], ["Al", 0.3519, 0.8232, 0.9172]]}, "structure_after_r2scan": {"lattice_angstrom": [[11.361, 0.0, 0.0], [0.0, 11.361, 0.0], [0.0, 0.0, 33.138]], "sites_fractional": [["Ge", 0.9681, 0.991, 0.436], ["Ge", 0.2722, 0.2625, 0.4313], ["Ge", 0.0301, 0.52, 0.434], ["Ge", 0.2374, 0.7432, 0.4291], ["Ge", 0.532, 0.0332, 0.4239], ["Ge", 0.7461, 0.2458, 0.4357], ["Ge", 0.485, 0.4713, 0.4347], ["Ge", 0.7777, 0.7732, 0.42], ["Ge", 0.1342, 0.3796, 0.3886], ["Ge", 0.3791, 0.1323, 0.3845], ["Ge", 0.1183, 0.8837, 0.3883], ["Ge", 0.3796, 0.6213, 0.389], ["Ge", 0.6292, 0.3763, 0.3872], ["Ge", 0.8765, 0.1315, 0.3866], ["Ge", 0.6312, 0.8834, 0.3825], ["Ge", 0.891, 0.6247, 0.3854], ["Ge", 0.0052, 0.2548, 0.345], ["Ge", 0.2504, 0.0014, 0.3446], ["Ge", 0.007, 0.7547, 0.3427], ["Ge", 0.2544, 0.5023, 0.344], ["Ge", 0.5047, 0.2551, 0.3428], ["Ge", 0.7559, 0.0077, 0.342], ["Ge", 0.5007, 0.7503, 0.3446], ["Ge", 0.7538, 0.5026, 0.3447], ["Ge", 0.125, 0.125, 0.3], ["Ge", 0.375, 0.375, 0.3], ["Ge", 0.125, 0.625, 0.3], ["Ge", 0.375, 0.875, 0.3], ["Ge", 0.625, 0.125, 0.3], ["Ge", 0.875, 0.375, 0.3], ["Ge", 0.625, 0.625, 0.3], ["Ge", 0.875, 0.875, 0.3], ["Ge", 0.0, 0.0, 0.2571], ["Ge", 0.25, 0.25, 0.2571], ["Ge", 0.0, 0.5, 0.2571], ["Ge", 0.25, 0.75, 0.2571], ["Ge", 0.5, 0.0, 0.2571], ["Ge", 0.75, 0.25, 0.2571], ["Ge", 0.5, 0.5, 0.2571], ["Ge", 0.75, 0.75, 0.2571], ["Ge", 0.125, 0.375, 0.2143], ["Ge", 0.375, 0.125, 0.2143], ["Ge", 0.125, 0.875, 0.2143], ["Ge", 0.375, 0.625, 0.2143], ["Ge", 0.625, 0.375, 0.2143], ["Ge", 0.875, 0.125, 0.2143], ["Ge", 0.625, 0.875, 0.2143], ["Ge", 0.875, 0.625, 0.2143], ["Ge", 0.0, 0.25, 0.1714], ["Ge", 0.25, 0.0, 0.1714], ["Ge", 0.0, 0.75, 0.1714], ["Ge", 0.25, 0.5, 0.1714], ["Ge", 0.5, 0.25, 0.1714], ["Ge", 0.75, 0.0, 0.1714], ["Ge", 0.5, 0.75, 0.1714], ["Ge", 0.75, 0.5, 0.1714], ["Ge", 0.125, 0.125, 0.1286], ["Ge", 0.375, 0.375, 0.1286], ["Ge", 0.125, 0.625, 0.1286], ["Ge", 0.375, 0.875, 0.1286], ["Ge", 0.625, 0.125, 0.1286], ["Ge", 0.875, 0.375, 0.1286], ["Ge", 0.625, 0.625, 0.1286], ["Ge", 0.875, 0.875, 0.1286], ["Ge", 0.0006, 0.9988, 0.0844], ["Ge", 0.2454, 0.2479, 0.0839], ["Ge", 0.9927, 0.5004, 0.0846], ["Ge", 0.2516, 0.7508, 0.0865], ["Ge", 0.4888, 0.0053, 0.0867], ["Ge", 0.7509, 0.2529, 0.0836], ["Ge", 0.5013, 0.4984, 0.0864], ["Ge", 0.7472, 0.7518, 0.0856], ["Ge", 0.1048, 0.3613, 0.0424], ["Ge", 0.3584, 0.1102, 0.038], ["Ge", 0.1294, 0.8701, 0.0417], ["Ge", 0.3793, 0.6264, 0.0457], ["Ge", 0.6227, 0.3821, 0.0399], ["Ge", 0.8774, 0.1263, 0.0415], ["Ge", 0.6064, 0.8708, 0.0479], ["Ge", 0.8634, 0.6245, 0.0403], ["Ge", 0.0416, 0.1934, 0.9959], ["Ge", 0.275, 0.9451, 0.9892], ["Ge", 0.0116, 0.7313, 0.001], ["Ge", 0.2391, 0.5004, 0.0105], ["Ge", 0.5164, 0.2216, 0.0043], ["Ge", 0.7164, 0.0127, 0.0084], ["Ge", 0.4992, 0.7458, 0.9979], ["Ge", 0.71, 0.5369, 0.9931], ["N", 0.3834, 0.8347, 0.971], ["O", 0.4694, 0.612, 0.6744], ["Al", 0.4084, 0.8741, 0.4927], ["Al", 0.428, 0.7524, 0.8452], ["O", 0.0922, 0.6262, 0.8477], ["O", 0.8409, 0.0905, 0.7391], ["Al", 0.6135, 0.154, 0.628], ["O", 0.6345, 0.5724, 0.6149], ["Al", 0.1066, 0.1529, 0.5076], ["O", 0.5603, 0.8581, 0.6898], ["O", 0.171, 0.8897, 0.6079], ["Al", 0.0555, 0.9982, 0.6021], ["Al", 0.4045, 0.7209, 0.5425], ["O", 0.1866, 0.8504, 0.7733], ["O", 0.9552, 0.2533, 0.9494], ["Al", 0.2488, 0.8053, 0.7274], ["Al", 0.0038, 0.9573, 0.5297], ["O", 0.959, 0.2069, 0.801], ["O", 0.8882, 0.6007, 0.7455], ["N", 0.2811, 0.4663, 0.9592], ["O", 0.0748, 0.2866, 0.5324], ["O", 0.0273, 0.3629, 0.744], ["Al", 0.6046, 0.8818, 0.8804], ["N", 0.9707, 0.786, 0.9532], ["Al", 0.9277, 0.4032, 0.9333], ["Al", 0.7528, 0.3348, 0.692], ["Al", 0.6794, 0.7002, 0.5839], ["Al", 0.4736, 0.4613, 0.693], ["Al", 0.4971, 0.492, 0.8514], ["Al", 0.9357, 0.1397, 0.9103], ["O", 0.4744, 0.9865, 0.4688], ["Al", 0.596, 0.1553, 0.9293], ["Al", 0.3936, 0.132, 0.826], ["O", 0.0152, 0.6193, 0.5258], ["O", 0.8041, 0.9583, 0.6617], ["O", 0.5125, 0.7139, 0.5805], ["Al", 0.1678, 0.5718, 0.9395], ["Al", 0.2143, 0.5518, 0.824], ["Al", 0.8386, 0.602, 0.6481], ["O", 0.1495, 0.4572, 0.5672], ["Al", 0.7197, 0.4079, 0.8972], ["Al", 0.0523, 0.9086, 0.928], ["Al", 0.6553, 0.424, 0.6292], ["O", 0.3948, 0.407, 0.8828], ["O", 0.5425, 0.2604, 0.7526], ["O", 0.7736, 0.7091, 0.6799], ["Al", 0.9107, 0.0521, 0.6912], ["O", 0.0426, 0.9912, 0.7225], ["O", 0.0486, 0.8688, 0.8778], ["O", 0.341, 0.2738, 0.8169], ["N", 0.1249, 0.0549, 0.5538], ["O", 0.9306, 0.9597, 0.7991], ["O", 0.1938, 0.1767, 0.6833], ["O", 0.5424, 0.1303, 0.8311], ["Al", 0.5757, 0.1392, 0.7211], ["Al", 0.1461, 0.7572, 0.8692], ["O", 0.7048, 0.6822, 0.4525], ["Al", 0.0326, 0.4454, 0.5286], ["O", 0.2166, 0.6529, 0.623], ["Al", 0.7725, 0.6897, 0.7362], ["O", 0.5094, 0.0267, 0.6262], ["Al", 0.0633, 0.9456, 0.7725], ["O", 0.9342, 0.4466, 0.8142], ["O", 0.4017, 0.8289, 0.6333], ["O", 0.2966, 0.304, 0.7414], ["O", 0.382, 0.7284, 0.7407], ["N", 0.6069, 0.6453, 0.9704], ["O", 0.6221, 0.0325, 0.8969], ["N", 0.3966, 0.4973, 0.5977], ["O", 0.1038, 0.8378, 0.5301], ["O", 0.9955, 0.4371, 0.476], ["Al", 0.657, 0.3335, 0.7818], ["O", 0.5384, 0.406, 0.8085], ["N", 0.381, 0.8865, 0.5491], ["Al", 0.1346, 0.5914, 0.6653], ["Al", 0.622, 0.6433, 0.4929], ["Al", 0.2745, 0.3276, 0.861], ["Al", 0.1474, 0.7034, 0.5082], ["Al", 0.3599, 0.3525, 0.9319], ["O", 0.1598, 0.4217, 0.8511], ["N", 0.2048, 0.9727, 0.9392], ["O", 0.0495, 0.3082, 0.6185], ["O", 0.4421, 0.4814, 0.7435], ["Al", 0.3654, 0.5942, 0.7694], ["O", 0.8712, 0.8704, 0.4475], ["N", 0.3881, 0.6012, 0.8264], ["O", 0.2164, 0.7006, 0.9159], ["O", 0.6663, 0.1916, 0.6798], ["N", 0.2784, 0.9219, 0.6883], ["Al", 0.1586, 0.3018, 0.5782], ["O", 0.8566, 0.1368, 0.8649], ["O", 0.6174, 0.4215, 0.6819], ["Al", 0.7198, 0.8587, 0.6903], ["O", 0.1288, 0.6373, 0.4538], ["Al", 0.2559, 0.5556, 0.5838], ["O", 0.9187, 0.947, 0.5768], ["Al", 0.6137, 0.6671, 0.913], ["N", 0.6261, 0.1223, 0.9827], ["O", 0.5653, 0.3011, 0.6111], ["O", 0.724, 0.7947, 0.9024], ["O", 0.9926, 0.5615, 0.6436], ["O", 0.1257, 0.6129, 0.9905], ["O", 0.5513, 0.5113, 0.4797], ["N", 0.6213, 0.5285, 0.885], ["Al", 0.4333, 0.9582, 0.6708], ["Al", 0.1539, 0.0216, 0.6859], ["O", 0.6687, 0.257, 0.8995], ["O", 0.6387, 0.134, 0.4412], ["O", 0.4714, 0.2547, 0.9511], ["O", 0.0415, 0.5026, 0.9197], ["O", 0.2149, 0.1841, 0.4713], ["O", 0.7255, 0.6444, 0.5345], ["N", 0.8794, 0.3858, 0.8823], ["Al", 0.9139, 0.4613, 0.7618], ["Al", 0.7823, 0.9674, 0.6055], ["Al", 0.7887, 0.9799, 0.7732], ["Al", 0.8772, 0.3027, 0.834], ["Al", 0.3334, 0.229, 0.6968], ["O", 0.7118, 0.0034, 0.8195], ["O", 0.9109, 0.4593, 0.5647], ["Al", 0.2231, 0.9212, 0.5574], ["O", 0.3757, 0.3682, 0.4497], ["O", 0.2586, 0.2487, 0.9081], ["N", 0.287, 0.8266, 0.8557], ["Al", 0.2616, 0.9473, 0.8192], ["Al", 0.8308, 0.8595, 0.9366], ["O", 0.5013, 0.7406, 0.5007], ["O", 0.7288, 0.106, 0.5994], ["Al", 0.2121, 0.0985, 0.9014], ["O", 0.7832, 0.85, 0.7401], ["O", 0.2944, 0.2585, 0.594], ["N", 0.4905, 0.7665, 0.8982], ["N", 0.7891, 0.3519, 0.7469], ["Al", 0.9159, 0.2352, 0.7481], ["O", 0.9279, 0.2219, 0.6912], ["O", 0.9178, 0.9992, 0.9318], ["Al", 0.4803, 0.6108, 0.621], ["O", 0.2687, 0.6476, 0.54], ["O", 0.3891, 0.0091, 0.7928], ["O", 0.624, 0.6666, 0.7428], ["O", 0.3054, 0.0652, 0.8617], ["Al", 0.0555, 0.2161, 0.6606], ["O", 0.7404, 0.8959, 0.9759], ["Al", 0.4069, 0.3452, 0.6127], ["O", 0.5408, 0.8588, 0.8297], ["Al", 0.6925, 0.1353, 0.8522], ["Al", 0.5152, 0.7187, 0.712], ["O", 0.4381, 0.1083, 0.697], ["O", 0.8327, 0.674, 0.599], ["O", 0.3984, 0.3428, 0.6679], ["O", 0.1794, 0.4625, 0.6867], ["O", 0.1674, 0.7263, 0.6901], ["Al", 0.0104, 0.4863, 0.861], ["N", 0.0299, 0.0583, 0.6499], ["N", 0.2727, 0.8004, 0.4764], ["N", 0.2185, 0.532, 0.7712], ["Al", 0.4198, 0.347, 0.774], ["Al", 0.5564, 0.9928, 0.8004], ["Al", 0.2463, 0.8021, 0.6452], ["O", 0.7299, 0.268, 0.8221], ["O", 0.0676, 0.1221, 0.8821], ["Al", 0.1752, 0.4156, 0.7368], ["Al", 0.9477, 0.4263, 0.6166], ["N", 0.9945, 0.0497, 0.4846], ["N", 0.8103, 0.425, 0.6455], ["O", 0.666, 0.859, 0.5943], ["Al", 0.9929, 0.0783, 0.8319], ["O", 0.6173, 0.0208, 0.7514], ["Al", 0.4959, 0.89, 0.5946], ["Al", 0.8779, 0.6099, 0.5524], ["O", 0.7852, 0.4567, 0.9519], ["O", 0.1335, 0.0361, 0.8091], ["Al", 0.3379, 0.8093, 0.9152]]}, "definitions": "The barrier for holes is the channel's valence edge less the insulator's, and that for electrons is the insulator's conduction edge less the channel's. By our own rule, the glass's valence edge passes over one filled level for every 20 anions, which in oxides usually puts it 0.2 to 0.7 eV under the highest, and with nitrogen can put it further. Its conduction edge passes over up to as many empty levels that are spread over fewer than ten atoms.", "notes_on_the_results": {"why_null": "Most of this design's stacks have no gap, so charge can cross their interfaces and pin the line-up. The mean barriers are left null, as are those of each stack with no gap."}, "run_times": ["r²SCAN and HSE06 on the channel's crystal in our DFT code (8 atoms): 44 s on 16 vCPUs (Intel Xeon).", "melt, quench and vibrations of the glass with PET-MAD, 6 runs (130 atoms): 1,934 to 3,005 s each on 4 vCPUs (AMD EPYC).", "r²SCAN relaxation of the glass in our DFT code, 6 runs (130 atoms): 76 to 394 s each on 16 vCPUs (AMD EPYC, Intel Xeon).", "levels of the glass in our DFT code, once with HSE06 and twice with dielectric-dependent PBE0, 6 runs (130 atoms): 138 to 437 s each on 16 vCPUs (AMD EPYC, Intel Xeon).", "melt and quench of the insulator on the channel with PET-MAD, 10 runs (261 atoms): 584 to 1,593 s each on 16 vCPUs (AMD EPYC, Intel Xeon).", "r²SCAN relaxation of the stack in our DFT code, 10 runs (261 atoms): 193 to 522 s each on 16 vCPUs (AMD EPYC, Intel Xeon)."]}